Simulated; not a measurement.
{"formula": "Ge2O3", "space_group": "R-3", "property": "refractive index and optical absorption", "method": {"name": "r²SCAN+rVV10 by independent particles, moved to HSE06's gap, without excitons, local fields, phonons or spin–orbit coupling", "program": "dft", "known_error": "In our tests on 54 crystals with direct gaps over 1.2 eV, it missed the refractive index measured below the gap by 3% on average, while Abbe numbers were about a quarter too high, and absorption near the edge was often only half the measured."}, "notes": ["Local fields would lower the index and the absorption most for light polarised perpendicular to its layers. In our tests on four layered semiconductors, that index less the one within the layers was 0.2 to 0.6 too high, so a large birefringence may be half the real one, and a small one many times too small or of the wrong sign.", "The onsets share the error of HSE06's gap. In our tests on 31 oxides and halides of Zn, Cd, Ga, In, Ge, Sn or Sb, HSE06's gap was nearly always narrower than the measured one, by 0.55 eV on average.", "Coordinates of k are in the reciprocal axes of the conventional cell.", "The remaining notes are on the crystal's structure and ground state.", "The gap in r²SCAN+rVV10 is typically 20 to 30% too narrow, by our tests."], "structure": {"cell": {"a": 4.837, "c": 19.571}, "sites": [["Ge", "6c", 0, 0, 0.1042], ["Ge", "6c", 0, 0, 0.3331], ["O", "18f", 0.0007, 0.3507, 0.053]], "relaxed_in": "r²SCAN+rVV10", "starting_structure": "a calculated one from the Open Quantum Materials Database"}, "values": {"refractive_index_at_long_wavelengths": 1.99, "electronic_permittivity": 3.95, "refractive_index_at_589_nm": 2.04, "refractive_index_at_589_nm_by_polarisation": {"across c": 2.07, "along c": 1.99}, "birefringence_at_long_wavelengths": 0.07, "birefringence_at_589_nm": 0.077, "abbe_number": 24, "onset_of_direct_absorption_at_1_per_μm_eV": 4.61, "onset_above_band_gap_eV": 0.72, "onset_of_direct_absorption_at_10_per_μm_eV": 4.65, "direct_absorption_at_589_nm_per_μm": 0, "efficiency_of_an_ideal_solar_cell_0.5_μm_thick_by_direct_absorption_percent": 0.0}, "ground_state": {"method": "r²SCAN+rVV10", "program": "dft", "energy_above_hull_meV_per_atom": 105, "magnetic_order": "none"}, "notes_on_the_results": {"notes": ["Every transition is moved up by 0.77 eV, which makes the least direct gap 4.61 eV, as in HSE06. The band gap in HSE06 is 3.89 eV, and without phonons nothing is absorbed between the two.", "The transition across r²SCAN+rVV10's least direct gap, at a point near k = (0.3, 0.26, 0.71), is allowed: its Kane energy 2|p|²/m is 1.42 eV, as a mean over polarisations (2.1 across c and 0.13 along c).", "The polarisations' onsets lie close together: their spread, from where one reaches 1 per μm to where all do, is 0.03 eV.", "Up to 12 eV, the mean ε₂, smoothed, has peaks of 5.1 at 5.3 eV, 3.4 at 7.3 eV and 3.5 at 9.2 eV."]}, "run_times": {"this_property": ["HSE06 single point with band energies (10 atoms, 49 k-points, bands at 3 k-points): 10 s on 16 vCPUs (AMD EPYC).", "r²SCAN+rVV10 single point with independent-particle optics, 2 runs (10 atoms, 196 k-points): 11 s (1 k-point for the optics, 18 empty bands) and 1.8 min (30 empty bands) on 4 vCPUs (AMD EPYC).", "Together these used 11 vCPU-minutes."]}}